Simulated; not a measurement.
{"formula": "Hg3BeSe4", "space_group": "I-42m", "property": "band gap under pressure", "method": {"name": "r²SCAN+rVV10, from cells of slightly less and more volume with the shape and atoms relaxed, at 0 K", "program": "dft", "known_error": "In our tests of r²SCAN on nine mostly stiff crystals without moments, the gap's dE/d ln V was on average 1.0 eV from the measured one and its dE/dP 7 meV per GPa, though a soft crystal's error per GPa can be many times that."}, "notes": ["The remaining notes are on the crystal's structure and ground state.", "The ground state's two gaps alone don't show whether spin–orbit coupling has inverted the bands."], "caution": "Some of these results are doubtful; see the notes after them.", "values": {"gap_slope_with_pressure_meV_per_GPa": 38.3, "gap_slope_with_log_volume_eV": -2.28, "least_direct_gap_slope_with_log_volume_eV": -2.28, "hydrostatic_bulk_modulus_GPa": 59.5}, "structure": {"cell": {"a": 5.894, "c": 11.666}, "sites": [["Hg", "2a", 0, 0, 0], ["Hg", "4d", 0, 0.5, 0.25], ["Be", "2b", 0, 0, 0.5], ["Se", "8i", 0.2191, 0.2191, 0.3886]], "relaxed_in": "r²SCAN+rVV10", "starting_structure": "a calculated one from the Alexandria database"}, "ground_state": {"method": "r²SCAN+rVV10", "program": "dft", "energy_above_hull_meV_per_atom": 38, "band_gap_eV": 0.3, "band_gap_with_spin_orbit_eV": 0.2, "magnetic_order": "none"}, "notes_on_the_results": {"notes": ["With 1% less and more volume (steps of 0.01 in ln V), and the shape and atoms relaxed, the pressure changes by +0.61 and −0.58 GPa, which is a bulk modulus of 59.5 GPa. Each 1% of volume changes a by 0.33% and c by 0.35%.", "The r²SCAN+rVV10 gap changes by +23 meV when squeezed and by −23 meV when stretched, so dE/d ln V is −2.28 eV and dE/dP is 38.3 meV per GPa.", "The gap stays direct, so the least direct gap has nearly the same slope.", "Spin–orbit coupling may invert the bands, and these values, which leave it out, could then be far off.", "The remaining notes are on the crystal's structure and ground state.", "In r²SCAN+rVV10, a gap as narrow as this crystal's is often half the real one, or less."]}, "run_times": {"this_property": ["r²SCAN+rVV10 relaxation in a fixed cell, 5 runs (8 atoms, 200 k-points): from 8 s (1 step) to 13 s (2 steps) on 16 vCPUs, summing to 46 s.", "r²SCAN+rVV10 single point with band energies, 3 runs (8 atoms, 147 k-points, bands at 70 k-points): 20 to 23 s each on 4 vCPUs (AMD EPYC), summing to 65 s.", "Together these used 17 vCPU-minutes."]}}